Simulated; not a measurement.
{"formula": "C5H8AgBrN2", "space_group": "C2/m", "property": "spin–orbit splittings at the band edges", "method": {"name": "r²SCAN with spin–orbit coupling", "program": "dft", "known_error": "In our tests on 11 semiconductors with no atom heavier than tellurium, r²SCAN's split-off energies were typically 5% under the measured ones (in Carrier and Wei, arXiv:cond-mat/0403409), while its gaps are usually too narrow, and its spin splittings have had only one test against measurement (Sakano et al., arXiv:1205.3005)."}, "notes": ["The bands, and so the gap, were made self-consistent with spin–orbit coupling, with no atom moved.", "The crystal has an inversion, which with time reversal keeps every level twofold, so no band's spins are split.", "Coordinates of k are in the reciprocal axes of the conventional cell.", "The remaining notes are on the crystal's structure and ground state.", "r²SCAN+rVV10 puts Cu's and Ag's filled d levels too high, so such a compound's gap is typically 0.6 to 1.1 eV too narrow, and can close."], "values": {"r²SCAN_gap_without_the_coupling_eV": 2.8, "r²SCAN_gap_with_the_coupling_eV": 2.79, "valence_top_at": "zone-boundary point k = (1, 0, −0.5)", "conduction_bottom_at": "near k = (0.02, 0.56, 0)", "valence_spin_splitting_meV": 0, "valence_spin_splitting_coefficient_α_eV_Å": 0, "conduction_spin_splitting_meV": 0, "conduction_spin_splitting_coefficient_α_eV_Å": 0}, "structure": {"cell": {"a": 15.533, "b": 6.142, "c": 8.185, "beta": 109.84}, "sites": [["Ag", "2a", 0, 0, 0], ["Ag", "2b", 0, 0.5, 0], ["C", "4i", 0.1022, 0, 0.6791], ["C", "4i", 0.1329, 0, -0.0033], ["C", "4i", 0.2117, 0, 0.3149], ["C", "4i", 0.2566, 0, 0.9122], ["C", "4i", 0.2871, 0, 0.0885], ["N", "4i", 0.1625, 0, 0.8593], ["N", "4i", 0.2105, 0, 0.1368], ["H", "4i", 0.1438, 0, 0.5957], ["H", "4i", 0.2825, 0, 0.4024], ["H", "4i", 0.2936, 0, 0.8219], ["H", "4i", 0.3557, 0, 0.1817], ["H", "8j", 0.0591, 0.1452, 0.6529], ["H", "8j", 0.1765, 0.1448, 0.3377], ["Br", "4i", 0.4436, 0, 0.6776]], "relaxed_in": "r²SCAN+rVV10", "starting_structure": "a measured one from the Crystallography Open Database"}, "ground_state": {"method": "r²SCAN+rVV10", "program": "dft", "energy_above_hull_meV_per_atom": 223, "magnetic_order": "none"}, "notes_on_the_results": {"notes": ["Without the coupling, neither edge is a threefold level that lies clear of the other bands, so no split-off energy is given.", "The remaining notes are on the crystal's structure and ground state.", "Its volume ends 6% smaller than in the measured structure from which it began. The calculation leaves out thermal and zero-point expansion."]}, "run_times": {"this_property": ["r²SCAN single point (34 atoms, 36 k-points): 8 s on 4 vCPUs (AMD EPYC).", "r²SCAN single point (34 atoms, 96 k-points): 9 s on 16 vCPUs (AMD EPYC).", "r²SCAN single point with band energies, 4 runs (34 atoms, 36 k-points): from 6 s (bands at 10 k-points) to 13 s (bands at 87 k-points) on 16 vCPUs (AMD EPYC), summing to 36 s.", "r²SCAN+SOC single point with band energies (34 atoms, 36 k-points, with a search for the band edges over many further k-points): 19 s on 16 vCPUs (AMD EPYC).", "Together these used 18 vCPU-minutes."]}}